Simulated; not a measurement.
{"formula": "KTl4I5", "space_group": "Immm", "property": "lattice thermal conductivity", "of": {"temperature_K": 300}, "method": {"name": "the phonons' Boltzmann equation with three-phonon, four-phonon and isotope scattering, and wave-like tunnelling between branches, on forces from r²SCAN+rVV10", "program": "The DFT code, phono3py 4.13 and FourPhonon 1.3, with our own scripts for the force constants", "known_error": "In our tests near 300 K, some in PBEsol, crystals that were too anharmonic for this method or had imaginary modes came out at 0.3 to 4 times the measured value."}, "notes": ["The crystal is taken as perfectly ordered, and any mixing of its elements on one kind of site, as in a solid solution, would usually lower the conductivity, and greatly if their masses differ widely.", "An element's sites are numbered in the order in which the structure lists them.", "Wavevectors q are in the reciprocal axes of the conventional cell.", "The vibrations are calculated without spin–orbit coupling, which can shift them with such heavy atoms.", "The remaining notes are on the crystal's structure and ground state.", "Without spin–orbit coupling, the gap in r²SCAN+rVV10 of a halide of Tl or Pb is typically about 10% too narrow.", "With spin–orbit coupling a gap in r²SCAN+rVV10 is usually too narrow, so it needn't be nearer the real one than the gap without."], "caution": "Some of these results are doubtful; see the notes after them.", "values": {"conductivity_W_per_m_K": null}, "structure": {"cell": {"a": 4.919, "b": 6.96, "c": 24.675}, "sites": [["K", "2a", 0, 0, 0], ["Tl", "4i", 0, 0, 0.2003], ["Tl", "4i", 0, 0, 0.3997], ["I", "2d", 0.5, 0, 0.5], ["I", "4j", 0.5, 0, 0.0997], ["I", "4j", 0.5, 0, 0.2999]], "relaxed_in": "r²SCAN+rVV10", "starting_structure": "a calculated one from the Alexandria database"}, "ground_state": {"method": "r²SCAN+rVV10", "program": "dft", "energy_above_hull_meV_per_atom": 17, "magnetic_order": "none"}, "notes_on_the_results": {"notes": ["The conductivity isn't settled, since in displacements as large as thermal motion's at 300 K the cubic forces are 37.9% of the harmonic ones, and we trust force constants of the lattice at rest only up to 30%. Its phonons' widths are on average 7.7% of their frequencies. The fitted force constants give no imaginary phonon.", "The solution itself came to 0.83 W/(m K), as a mean over directions. That and the figures below may be far off, and count as no values. In our tests, crystals that were too anharmonic mostly came out at 0.4 to 0.9 times their measured conductivities, but CuI at 4 times. The force constants were fitted to the forces in 128 randomly displaced supercells, with Born charges found by perturbation theory with r²SCAN.", "By direction, the solution came to 0.67 W/(m K) along a, 1.20 along b and 0.62 along c.", "The heat capacity is 0.97 MJ/(m³ K). In displacements as large as classical thermal motion's, the cubic forces are 38% of the harmonic ones. The strongest bonds set that figure, which says little of a loosely held atom. Over all the modes, most of which carry little heat, the phonons' widths are on average 7.7% of their frequencies, and would be 3.5% without four-phonon scattering. Four-phonon collisions make 24% of the scattering of those that carry the heat.", "Half of the heat is carried by phonons below 20 cm⁻¹, and nine tenths below 38, in a spectrum that reaches 128 and whose widest gap runs from 90 to 110. Half is carried by free paths of over 8.1 nm, in modes that hold 4.7% of the heat capacity. Half is carried by phonons that are faster than 1.5 km/s, and half by those that live longer than 5.4 ps. These medians follow whichever modes still carry the heat, so more scattering can raise them.", "By frequency, in steps of 5 cm⁻¹ from zero, the shares of the heat are 3, 6, 17, 23, 16, 14, 8, 4, 2 and 2%, with 5% above 50. By branch, counted from the lowest at each wavevector, the first 6 carry 17, 16, 17, 11, 8 and 7%, and the other 24 together 24%.", "These are the 8 modes with the largest shares of the heat on this mesh of 990 wavevectors, each with its number of equivalent wavevectors, its frequency, speed and lifetime, and their joint share: branch 2 at q = (1/15, 1/11, 1/3), ×8, 12 cm⁻¹, 2.4 km/s, 8.4 ps, 0.8%; branch 3 at q = (0, 1/11, 1/3), ×4, 13 cm⁻¹, 2.5 km/s, 14 ps, 0.8%; branch 3 at q = (1/15, 1/11, 0), ×4, 12 cm⁻¹, 2.5 km/s, 13 ps, 0.8%; branch 2 at q = (1/15, 1/11, 2/3), ×8, 13 cm⁻¹, 2.3 km/s, 8.5 ps, 0.6%; branch 1 at q = (2/15, 1/11, 1/3), ×8, 10 cm⁻¹, 2.2 km/s, 9.3 ps, 0.6%; branch 1 at q = (1/15, 1/11, 2/3), ×8, 10 cm⁻¹, 2.1 km/s, 9.5 ps, 0.6%; branch 2 at q = (2/15, 1/11, 1/3), ×8, 13 cm⁻¹, 2.3 km/s, 8.0 ps, 0.6%; branch 1 at q = (1/15, 1/11, 1/3), ×8, 4 cm⁻¹, 0.58 km/s, 100 ps, 0.6%. The modes nearest Γ also stand for the longer waves that the mesh misses, so their shares, and those of the lowest frequencies, depend on the mesh. The four-phonon rates are sampled at random, so the lifetime and share of a mode that is scattered mostly that way can be far off.", "It would be 32% higher without four-phonon scattering, the same with one isotope of each element, and 1% lower by relaxation times, which treat every collision as resisting the flow. Tunnelling between modes gives 20% of it, or 0.16 W/(m K), which is left out of the shares of the heat above. Our own correction for the longest sound waves, which phono3py's mesh samples poorly, gives 3% of the conductivity. In grains of 100 nm, whose walls scatter every phonon, it is 0.76 W/(m K), or 92% as much. That includes 0.16 W/(m K) of tunnelling, which was calculated again with the walls' scattering added to the modes' widths. Of the heat in those grains, tunnelling aside, half is carried below 21 cm⁻¹ and nine tenths below 39, and the lowest three branches carry 46%. With tunnelling, the conductivity within such a grain is 0.62 W/(m K) along a, 1.09 along b and 0.58 along c. Tunnelling isn't calculated again for the mean values without four-phonon scattering and with one isotope of each element, but is held at 0.16 W/(m K).", "By the fitted force constants, the lowest optical mode at Γ is 14 cm⁻¹, moving the atoms mostly along b, with 52% of its kinetic energy on Tl (33% on Tl1 and 19% on Tl2) and 46% on I (22% on I3 and 14% on I2); and the lowest mode of the waves that double the cell, at the zone-boundary point q = (0, 0, 1), is 7 cm⁻¹, moving the atoms mostly along b, with 50% of its kinetic energy on Tl (44% on Tl2) and 46% on I (28% on I2 and 14% on I1). Under 40 cm⁻¹ the fit can be off by tens of cm⁻¹, and can hide a weak instability. A mode can be low because its atoms are heavy, so these shares needn't show which atom is held most loosely.", "At 300 K its phonons are strongly damped. Heat then also shifts their frequencies, which is left out, and can change the value by a third or more.", "A separate calculation of its harmonic spectrum, by frozen waves, found no imaginary mode at its own wavevectors."]}, "run_times": {"this_property": ["Drawing of randomly displaced supercells: 1 s on 4 vCPUs (Intel Xeon).", "r²SCAN+rVV10 single point, 130 runs: from 7 s (30 atoms, 8 k-points) to 65 s (50 atoms, 2×2×2 k-mesh) on 16 vCPUs, summing to 49 min.", "r²SCAN+rVV10 single point, 2 runs (30 atoms, 2 k-points): 20 s each on 4 vCPUs (Intel Xeon).", "r²SCAN DFPT permittivity and Born charges with their ground state (10 atoms, 40 k-points, 360-point k-mesh for the density and further k-points of its own for the field's response): 2.6 min on 16 vCPUs (Intel Xeon).", "phono3py and FourPhonon, phonon Boltzmann transport with three-phonon scattering and randomly sampled four-phonon processes, after a fit of force constants to given forces (10 atoms, 990 three-phonon q-points): 5.5 min on 16 vCPUs (AMD EPYC).", "Together these used 15 vCPU-hours."]}}